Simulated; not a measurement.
{"formula": "TiVIr2", "space_group": "Cmcm", "property": "electric field gradients and quadrupole couplings", "method": {"name": "r²SCAN", "program": "dft", "known_error": "These runs use the DFT code's usual PAW data, as the ground state did."}, "notes": ["The gradients are for atoms at rest. Vzz is the tensor's principal value of largest size. A coupling is the size of eQVzz/h, for the isotope's tabulated quadrupole moment Q (Stone, IAEA, INDC(NDS)-0833, 2021).", "Spin–orbit coupling is left out, which can move the gradients at and beside Ir. In our tests it moved some heavy elements' by next to nothing, and Bi's in Bi₂Se₃ by over half.", "The gradients are those of the magnetic state, whose order, uneven filling of the orbitals or slight distortion can give a site a gradient or an asymmetry that the structure's symmetry forbids. Where it makes a site's atoms differ, the largest is given. An NQR line leaves out the hyperfine field of that order, which would split it.", "The remaining notes are on the crystal's structure and ground state.", "A non-collinear magnetic order, of which none was calculated, may be lower.", "r²SCAN can give a metal moments that are too large, or that the real one lacks, and can choose the wrong order."], "caution": "Some of these results are doubtful; see the notes after them.", "structure": {"cell": {"a": 6.966, "b": 7.953, "c": 4.136}, "sites": [["Ti", "4c", 0, 0.1527, 0.25], ["V", "4c", 0, 0.5933, 0.25], ["Ir", "8g", 0.2254, 0.8763, 0.25]], "relaxed_in": "r²SCAN", "starting_structure": "a calculated one, made by putting other elements into a structure from the Materials Project or the Crystallography Open Database and relaxing it with the learned potential PET-OMat"}, "values": {"sites": {"Ti": {"Vzz_1e21_V_per_m2": 2.17, "asymmetry": 0.19, "isotope": "49Ti", "quadrupole_coupling_size_MHz": 13.0, "highest_NQR_line_MHz": 2.77}, "V": {"Vzz_1e21_V_per_m2": -2.58, "asymmetry": 0.26, "isotope": "51V", "quadrupole_coupling_size_MHz": 3.24, "highest_NQR_line_MHz": 0.69}, "Ir": {"Vzz_1e21_V_per_m2": 8.55, "asymmetry": 0.46, "Vzz_axis": "towards a neighbouring Ti", "isotope": "191Ir", "quadrupole_coupling_size_MHz": 169, "highest_NQR_line_MHz": 87.2}}}, "ground_state": {"method": "r²SCAN", "program": "dft", "energy_above_hull_meV_per_atom": 0, "magnetic_order": "antiferromagnetic"}, "notes_on_the_results": {"notes": ["By Löwdin's projections in the DFT code, Ir's d orbitals hold 7.98 electrons, and dxy + dx²−y² − (dxz + dyz)/2 − dz² is −0.01, with z along the axis of Vzz. These counts move charge from anions to cations, so they compare only between sites with like neighbours, and to about 0.03 electron. A positive imbalance makes Vzz more positive, but uneven p orbitals, which aren't counted, often outweigh it.", "The gradient at Ir is less sure than the known error says.", "At Ti and V, a coarser mesh of k-points may change the gradient by up to a quarter, or by 0.04 × 10²¹ V/m² where it is small.", "The remaining notes are on the crystal's structure and ground state.", "In its magnetic order, a distortion strains the crystal by up to 0.5% and shifts atoms by up to 0.02 Å, which is averaged out in the structure that is given."]}, "run_times": {"this_property": ["r²SCAN single point with electric field gradients (16 atoms, 800 k-points, spin-polarised): 3.5 min on 16 vCPUs (Intel Xeon).", "r²SCAN single point with electric field gradients on a coarser k-mesh as a check (16 atoms, 384 k-points, spin-polarised): 68 s on 16 vCPUs (Intel Xeon).", "r²SCAN single point (16 atoms, 384 k-points, spin-polarised): 94 s on 16 vCPUs (AMD EPYC).", "Together these used 99 vCPU-minutes."]}}